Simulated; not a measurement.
{"formula": "K4Zn2SnSi", "space_group": "Amm2", "property": "effective masses", "method": {"name": "r²SCAN without spin–orbit coupling or phonons, as the bare bands' conductivity masses, averaged over each edge's carriers at 300 K", "program": "The DFT code and BoltzTraP2 26.3.1", "known_error": "In our tests against HSE06 with spin–orbit coupling, r²SCAN's mean masses were 8% off for the electrons of 12 semiconductors and 13% off for the holes of nine, which were mostly too light."}, "notes": ["A carrier's mass is the harmonic mean over directions.", "The distance to the next band is the least at one k-point, among the states within 0.1 eV of the edge.", "Coordinates of k are in the reciprocal axes of the conventional cell."], "structure": {"cell": {"a": 6.256, "b": 10.652, "c": 7.938}, "sites": [["K", "4d", 0, 0.1637, 0], ["K", "4e", 0.5, 0.1729, 0.2937], ["Zn", "4c", 0.2704, 0, 0.6671], ["Sn", "2a", 0, 0, 0.4205], ["Si", "2b", 0.5, 0, 0.9002]], "relaxed_in": "r²SCAN", "starting_structure": "a calculated one from the Open Quantum Materials Database"}, "values": {"electron_mass_mₑ": 0.79, "electron_masses_by_direction_mₑ": {"along a": 0.49, "along b": 0.79, "along c": 2.0}, "electron_density_of_states_mass_mₑ": 1.1, "effective_density_of_conduction_states_at_300_K_per_cm3": 2.9e+19, "conduction_bottom_at": "near k = (0, 0, 0.08)", "distance_to_the_next_conduction_band_eV": 0.63, "hole_mass_mₑ": 1.0, "hole_masses_by_direction_mₑ": {"along a": 0.74, "along b": 0.87, "along c": 2.5}, "hole_density_of_states_mass_mₑ": 1.1, "effective_density_of_valence_states_at_300_K_per_cm3": 3e+19, "valence_top_at": "zone-boundary point k = (0, 1, 0)", "distance_to_the_next_valence_band_eV": 0.69}, "ground_state": {"method": "r²SCAN", "program": "dft", "energy_above_hull_meV_per_atom": 0, "magnetic_order": "none"}, "notes_on_the_results": {"notes": ["The remaining notes are on the crystal's structure and ground state.", "At its size, the gap in r²SCAN is typically 20 to 40% too narrow, by our tests, and can be under half the real one."]}, "run_times": {"this_property": ["r²SCAN single point with band energies, 2 runs (8 atoms, 105 k-points): 25 s (bands at 42 k-points) and 37 s (bands at 58 k-points) on 4 vCPUs (Intel Xeon).", "r²SCAN single point with band energies, 4 runs (8 atoms, 105 k-points): from 16 s (bands at 231 k-points) to 42 s (bands at 320 k-points) on 16 vCPUs (Intel Xeon), summing to 1.9 min.", "BoltzTraP2, band interpolation and Boltzmann transport (8 atoms, 3 bands, 543 irreducible k-points): 13 s on 4 vCPUs (AMD EPYC).", "Together these used 35 vCPU-minutes."]}}